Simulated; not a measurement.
{"material": "Ge/Si on Si₀.₉₆₈₇₅Ge₀.₀₃₁₂₅(001)", "family": "junctions of silicon, germanium and tin", "design": {"substrate": "Si0.96875Ge0.03125", "face": "001", "first": "Ge", "second": "Si"}, "junction": "Ge/Si on Si₀.₉₆₈₇₅Ge₀.₀₃₁₂₅(001)", "substrate": "Si0.96875Ge0.03125", "face": "001", "method": "VASP. Each layer is strained to the substrate's lattice and relaxed in r²SCAN+rVV10. Its band edges are HSE06's, plus the shift that spin–orbit coupling gives the valence edge in r²SCAN. A superlattice of the two, relaxed in r²SCAN, lines them up. An alloy's conduction edge is the centre of its lowest unfolded valley.", "check_against_measurements": {"summary": "Against 19 measured junctions on (001), the barrier for holes missed by 0.10 eV on average, which passed narrowly. Most were measured by only one laboratory each, 17 have pure silicon as one side, and only three differ in tin, by up to 10%. The four barriers for electrons all join silicon to alloys with at most 35% germanium, so those in germanium-rich or tin alloys are unchecked, as are junctions of germanium with its tin alloys, the (110) face and the gaps.", "properties": {"barrier for holes": {"bar": "met", "least_change_taken_as_resolved": "0.2 eV"}, "barrier for electrons": {"bar": "missed, with only four measured junctions against the six needed, though those were 0.05 eV off on average", "least_change_taken_as_resolved": "0.2 eV"}}}, "limits": "The atoms are at rest and the interfaces abrupt. Each layer is taken as coherent and uniform, whether or not it could be grown so. This method's gaps are mostly too small, by up to about 0.3 eV in cubic III–V compounds, 0.5 in cubic II–VI ones and 0.9 in ZnO, so it can close a narrow gap that is really open.", "definition": "A barrier is the step in energy that a carrier meets in passing from the first layer into the second, as the mean of the superlattice's two interfaces. For electrons it is the second layer's conduction edge less the first's, and for holes the first layer's valence edge less the second's.", "barriers_eV": {"HSE06": {"electrons": -0.414, "holes": 0.956}, "HSE06 with spin–orbit coupling": {"electrons": -0.414, "holes": 1.044}}, "alignment_as_calculated": "of type II, with electrons in the second layer and holes in the first, whose edges lie 0.06 eV apart (within the method's error of touching)", "first_layer": {"material": "Ge", "cell": "four atoms", "unstrained_a_by_Vegards_law_A": 5.65, "mean_strain_in_plane_percent": -3.73, "strain_along_growth_axis_percent": 2.74, "mean_tensile_stress_in_plane_GPa": -6.2, "mean_bond_lengths_A": {"Ge–Ge": 2.409}, "band_gap_eV": {"HSE06": 0.57, "HSE06 with spin–orbit coupling": 0.473}, "HSE06_valleys_above_conduction_edge_eV": {"Δ": [0.0, 0.0, 0.65], "L": [0.12, 0.12, 0.12, 0.12], "X": [0.23, 0.23, 0.81], "Γ": [0.6]}, "r2SCAN_splitting_of_top_two_valence_bands_eV": 0.16, "structure_before_relaxing": {"cell_A": [[3.846, 0.0, 0.0], [0.0, 3.846, 0.0], [0.0, 0.0, 5.856]], "symbols": ["Ge", "Ge", "Ge", "Ge"], "positions_A": [[0.0, 0.0, 0.732], [1.923, 0.0, 2.196], [1.923, 1.923, 3.66], [0.0, 1.923, 5.124]]}, "structure_after_relaxing": {"cell_A": [[3.846, 0.0, 0.0], [0.0, 3.846, 0.0], [0.0, 0.0, 5.805]], "symbols": ["Ge", "Ge", "Ge", "Ge"], "positions_A": [[0.0, -0.0, 0.726], [1.923, 0.0, 2.177], [1.923, 1.923, 3.628], [-0.0, 1.923, 5.079]]}}, "second_layer": {"material": "Si", "cell": "four atoms", "unstrained_a_by_Vegards_law_A": 5.432, "mean_strain_in_plane_percent": 0.13, "strain_along_growth_axis_percent": -0.12, "mean_tensile_stress_in_plane_GPa": 0.3, "mean_bond_lengths_A": {"Si–Si": 2.353}, "band_gap_eV": {"HSE06": 1.113, "HSE06 with spin–orbit coupling": 1.102}, "HSE06_valleys_above_conduction_edge_eV": {"Δ": [0.02, 0.02, -0.0], "X": [0.17, 0.17, 0.15], "L": [1.1, 1.1, 1.1, 1.1], "Γ": [2.19]}, "r2SCAN_splitting_of_top_two_valence_bands_eV": 0.014, "structure_before_relaxing": {"cell_A": [[3.846, 0.0, 0.0], [0.0, 3.846, 0.0], [0.0, 0.0, 5.425]], "symbols": ["Si", "Si", "Si", "Si"], "positions_A": [[0.0, 0.0, 0.678], [1.923, 0.0, 2.035], [1.923, 1.923, 3.391], [0.0, 1.923, 4.747]]}, "structure_after_relaxing": {"cell_A": [[3.846, 0.0, 0.0], [0.0, 3.846, 0.0], [0.0, 0.0, 5.425]], "symbols": ["Si", "Si", "Si", "Si"], "positions_A": [[0.0, 0.0, 0.678], [1.923, 0.0, 2.035], [1.923, 1.923, 3.391], [0.0, 1.923, 4.747]]}}, "superlattice_before_relaxing": {"cell_A": [[3.846, 0.0, 0.0], [0.0, 3.846, 0.0], [0.0, 0.0, 33.691]], "symbols": ["Ge", "Ge", "Ge", "Ge", "Ge", "Ge", "Ge", "Ge", "Ge", "Ge", "Ge", "Ge", "Si", "Si", "Si", "Si", "Si", "Si", "Si", "Si", "Si", "Si", "Si", "Si"], "positions_A": [[3.846, 3.846, 0.726], [1.923, 3.846, 2.177], [1.923, 1.923, 3.628], [3.846, 1.923, 5.079], [3.846, 3.846, 6.531], [1.923, 3.846, 7.982], [1.923, 1.923, 9.433], [3.846, 1.923, 10.884], [3.846, 3.846, 12.336], [1.923, 3.846, 13.787], [1.923, 1.923, 15.238], [3.846, 1.923, 16.689], [3.846, 3.846, 18.093], [1.923, 3.846, 19.45], [1.923, 1.923, 20.806], [3.846, 1.923, 22.162], [3.846, 3.846, 23.519], [1.923, 3.846, 24.875], [1.923, 1.923, 26.231], [3.846, 1.923, 27.588], [3.846, 3.846, 28.944], [1.923, 3.846, 30.3], [1.923, 1.923, 31.657], [3.846, 1.923, 33.013]]}, "superlattice_after_relaxing": {"cell_A": [[3.846, 0.0, 0.0], [0.0, 3.846, 0.0], [0.0, 0.0, 33.691]], "symbols": ["Ge", "Ge", "Ge", "Ge", "Ge", "Ge", "Ge", "Ge", "Ge", "Ge", "Ge", "Ge", "Si", "Si", "Si", "Si", "Si", "Si", "Si", "Si", "Si", "Si", "Si", "Si"], "positions_A": [[3.846, 3.846, 0.708], [1.923, 3.846, 2.167], [1.923, 1.923, 3.62], [3.846, 1.923, 5.073], [3.846, 3.846, 6.527], [1.923, 3.846, 7.98], [1.923, 1.923, 9.434], [3.846, 1.923, 10.888], [3.846, 3.846, 12.342], [1.923, 3.846, 13.796], [1.923, 1.923, 15.249], [3.846, 1.923, 16.707], [3.846, 3.846, 18.106], [1.923, 3.846, 19.454], [1.923, 1.923, 20.81], [3.846, 1.923, 22.165], [3.846, 3.846, 23.52], [1.923, 3.846, 24.875], [1.923, 1.923, 26.231], [3.846, 1.923, 27.586], [3.846, 3.846, 28.941], [1.923, 3.846, 30.297], [1.923, 1.923, 31.652], [3.846, 1.923, 33.001]]}, "run_times": ["r²SCAN+rVV10 relaxation of a strained layer in VASP, 2 runs (4 atoms): 40 to 166 s each on 16 vCPUs (AMD EPYC).", "r²SCAN and HSE06 levels of a strained layer in VASP, 2 runs (4 atoms): 36 to 171 s each on 16 vCPUs (Intel Xeon).", "r²SCAN levels of a strained layer, without and with spin–orbit coupling, in VASP, 2 runs (4 atoms): 20 to 55 s each on 16 vCPUs (AMD EPYC, Intel Xeon).", "r²SCAN relaxation of the superlattice in VASP (24 atoms): 206 s on 16 vCPUs (AMD EPYC)."]}